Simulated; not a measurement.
{"formula": "NaRaSc(BO3)2", "space_group": "R-3", "property": "electric field gradients and quadrupole couplings", "method": {"name": "r²SCAN", "program": "dft", "known_error": "In our tests on 74 crystals, 83 quadrupole couplings of various elements lay typically 10% from the measured ones, and within 25% four times in five, though small ones can be far off."}, "notes": ["The gradients are for atoms at rest. Vzz is the tensor's principal value of largest size. A coupling is the size of eQVzz/h, for the isotope's tabulated quadrupole moment Q (Stone, IAEA, INDC(NDS)-0833, 2021). A site's number counts its element's sites in the structure's order.", "We haven't compared a gradient at Ra with measurement, so the known error doesn't cover it.", "The values leave out spin–orbit coupling.", "The remaining notes are on the crystal's structure and ground state.", "Nearly all the compounds of Ra from which the hull is built are copies of like elements' compounds, so a missing competing phase is likelier than usual.", "The gap in r²SCAN is typically 20 to 30% too narrow, by our tests."], "structure": {"cell": {"a": 5.265, "c": 36.039}, "sites": [["Na", "6c", 0, 0, 0.1282], ["Ra", "6c", 0, 0, 0.3976], ["Sc", "3a", 0, 0, 0], ["Sc", "3b", 0, 0, 0.5], ["B", "6c", 0, 0, 0.2024], ["B", "6c", 0, 0, 0.2991], ["O", "18f", 0.0322, 0.5164, 0.3684], ["O", "18f", 0.0353, 0.4692, 0.8684]], "relaxed_in": "r²SCAN", "starting_structure": "a guess, made by putting other elements into another crystal's structure, with its cell estimated from like compounds, by learned potentials and a fit to DFT's volumes"}, "values": {"sites": {"Na": {"Vzz_1e21_V_per_m2": 2.29, "asymmetry": 0.0, "isotope": "23Na", "quadrupole_coupling_size_MHz": 5.75, "highest_NQR_line_MHz": 2.87}, "Ra": {"Vzz_1e21_V_per_m2": 17.9, "asymmetry": 0.0}, "Sc1": {"Vzz_1e21_V_per_m2": -0.21, "asymmetry": 0.0, "isotope": "45Sc", "quadrupole_coupling_size_MHz": 1.1, "highest_NQR_line_MHz": 0.236}, "Sc2": {"Vzz_1e21_V_per_m2": 0.117, "asymmetry": 0.0, "isotope": "45Sc", "quadrupole_coupling_size_MHz": 0.625, "highest_NQR_line_MHz": 0.134}, "B1": {"Vzz_1e21_V_per_m2": 2.67, "asymmetry": 0.0, "Vzz_axis": "along c", "isotope": "11B", "quadrupole_coupling_size_MHz": 2.62, "highest_NQR_line_MHz": 1.31}, "B2": {"Vzz_1e21_V_per_m2": 2.7, "asymmetry": 0.0, "Vzz_axis": "along c", "isotope": "11B", "quadrupole_coupling_size_MHz": 2.65, "highest_NQR_line_MHz": 1.33}, "O1": {"Vzz_1e21_V_per_m2": -6.03, "asymmetry": 0.62, "isotope": "17O", "quadrupole_coupling_size_MHz": 3.73, "highest_NQR_line_MHz": 1.05}, "O2": {"Vzz_1e21_V_per_m2": -6.11, "asymmetry": 0.79, "isotope": "17O", "quadrupole_coupling_size_MHz": 3.78, "highest_NQR_line_MHz": 1.04}}}, "ground_state": {"method": "r²SCAN", "program": "dft", "energy_above_hull_meV_per_atom": 0, "magnetic_order": "none"}, "notes_on_the_results": {"notes": ["By Löwdin's projections, B1's p orbital along the axis of Vzz holds 0.56 electrons, and the two across it 0.65 each on average; B2's p orbital along the axis of Vzz holds 0.55 electrons, and the two across it 0.65 each on average. These counts move charge from anions to cations, so they compare only between sites with like neighbours, and to about 0.03 electron. In our tests an imbalance of under 0.2 electron followed the gradient poorly."]}, "run_times": {"this_property": ["r²SCAN single point with electric field gradients (22 atoms, 144 k-points): 10 s on 16 vCPUs (Intel Xeon).", "r²SCAN single point (22 atoms, 144 k-points): 13 s on 16 vCPUs (Intel Xeon).", "Together these used 6.1 vCPU-minutes."]}}